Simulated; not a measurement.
{"formula": "MoCr3", "space_group": "Fm-3m", "property": "magnetic ground state among collinear orders", "method": {"name": "r²SCAN", "program": "dft", "known_error": "On metals of V to Ni other than oxides and halides in our tests, it told rightly whether a magnet has a net moment or is an antiferromagnet in 82 of 96, made strong magnets' net moments 14% too large on average, and gave moments to 13 of 22 that have no magnetic order. Its competing phases and elements may have used any of our builds. Put on one zero, their energies agreed within 0.13 meV per atom in nine of ten, but about one magnetic run in fifty ended in another state."}, "notes": ["The moments are spins alone, and a site's is that within a sphere whose radius is about 0.4 of its atom's shortest bond.", "A label such as Cr1 counts that element's sites, in the structure's order.", "The polarisation is averaged over about 0.1 eV.", "Moments that are too large can reverse the polarisation's sign, as they do in iron.", "r²SCAN puts the magnetic metals Cr, Fe and Co too low in energy beside many of their compounds, so one that has been made can seem unstable, most of all where that element is among its competing phases.", "In our tests r²SCAN made most magnetic metals' net moments too large, a few by over half. A weak moment can be several times too large, and even a large one may not be real.", "r²SCAN's large moments on Cr made several metals' volumes over 5% too large in our tests."], "caution": "Some of these results are doubtful; see the notes after them.", "structure": {"cell": {"a": 5.998}, "sites": [["Mo", "4a", 0, 0, 0], ["Cr", "4b", 0.5, 0.5, 0.5], ["Cr", "8c", 0.25, 0.25, 0.25]], "relaxed_in": "r²SCAN", "starting_structure": "a calculated one from the Alexandria database"}, "values": {"magnetic_order": "ferrimagnetic", "kind_of_order_is_decided_in_this_method": true, "net_moment_μB_per_formula_unit": 0.08, "magnetisation_T": 0.017, "site_moments_μB": {"Mo": -0.97, "Cr1": -2.67, "Cr2": 1.98}, "spin_polarisation_at_fermi_level_percent": 4, "list_of_orders": [{"order": "the ground state's order (spins opposed in all of the Cr2–Mo pairs at 2.60 Å)", "energy_meV_per_magnetic_atom": -309}, {"order": "no moments", "energy_meV_per_magnetic_atom": 0}]}, "ground_state": {"method": "r²SCAN", "program": "dft", "energy_above_hull_meV_per_atom": 92}, "notes_on_the_results": {"notes": ["By their coarse meshes of k-points, the list's energies can be several meV off.", "Spins are opposed in all of the Cr1–Cr2 pairs at 2.60 Å and in none of the Cr2–Cr2 pairs at 3.00 Å.", "This is the lowest state found from 20 collinear starts. The list's distances and energies, per Cr, are from rougher runs with fewer k-points, on one structure close to the final one. With the two compared states relaxed and with the full k-points, this state lies 226 meV per Cr below the state without moments."]}}